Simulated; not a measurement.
{"formula": "LiAgRhCl6", "space_group": "P-31c", "property": "Bader charges", "method": {"name": "r²SCAN, with Bader's analysis of the density", "program": "our DFT code", "known_error": "In our tests on over 100 crystals, our DFT code's and VASP's mean charges of an element differed by 0.01 e in the median, and by about 0.3 e at most, in perchlorates, where our DFT code's match a calculation with all the electrons."}, "notes": ["A Bader charge is not an oxidation state: in a salt it's usually smaller, and in an alloy it also counts how the atoms share the space.", "Our own script averages the atoms' charges, and gives any maximum of the density on a bond between two like atoms of a non-metal or metalloid to those atoms.", "Electrons between the atoms, as in an electride, count as an atom's unless the density has a maximum there.", "The remaining notes are on the crystal's structure and ground state.", "Without a U, r²SCAN can turn an insulating oxide or halide with moments into a metal.", "r²SCAN can give a metal moments that are too large, or that the real one lacks, and can choose the wrong order."], "caution": "The crystal's structure or ground state is in some doubt; see the notes after the results.", "structure": {"cell": {"a": 6.198, "c": 11.417}, "sites": [["Li", "2c", "1/3", "2/3", 0.25], ["Ag", "2b", 0, 0, 0], ["Rh", "2d", "2/3", "1/3", 0.25], ["Cl", "12i", 0.0196, 0.3666, 0.6313]], "relaxed_in": "r²SCAN", "starting_structure": "a calculated one from the Alexandria database"}, "values": {"mean_charges_e": {"Li": 0.91, "Ag": 0.78, "Rh": 1.11, "Cl": -0.47}, "mean_basin_volumes_Å3": {"Li": 3.4, "Ag": 18.1, "Rh": 12.9, "Cl": 25.9}}, "ground_state": {"method": "r²SCAN", "program": "our DFT code", "energy_above_hull_meV_per_atom": 36, "magnetic_order": "ferromagnetic"}, "notes_on_the_results": {"notes": ["The remaining notes are on the crystal's structure and ground state.", "The Ag and Rh ions lie on a symmetry axis and, by a rough count from the net moment, may have their d level partly filled. Uniform strains that split it led to no clearly lower state, but no run started from a Jahn–Teller distortion that alternates from ion to ion. So r²SCAN could have missed a gap that needs such a distortion, or an order of the orbitals or charges.", "The ground state leaves out spin–orbit coupling, which is strong on Rh, and can change or remove the moments, and with them the order and any gap."]}, "run_times": {"this_property": ["Our DFT code, r²SCAN single point with Bader charges (18 atoms, 320 k-points, spin-polarised): 35 s on 16 vCPUs (Intel Xeon)."]}}